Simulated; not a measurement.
{"formula": "Hf2Co12P7", "space_group": "P-6", "property": "surface energy and work function", "of": {"face": "(1 1 -2 0)", "terminations": ["CoP, with P at 0.51 Å beneath it as cut", "Co, with Hf2P at 0.16 Å, Co at 0.30 Å, CoP at 0.96 Å and CoP at 1.50 Å beneath it as cut"]}, "method": {"name": "r²SCAN on a slab", "program": "dft", "known_error": "In our r²SCAN tests on four faces of Fe and Ni, work functions were 0.25 to 1.0 eV too low, and Fe's mean surface energy matched measurement; other magnets' are untested."}, "notes": ["The slab was started in the crystal's magnetic order, and no other was tried at the face.", "The surface stress is rough: in our test on one face of a metal, it went from 0.8 to 1.9 N/m with the mesh and the thickness.", "The moments are sizes, for each element's outermost atoms, however deep those lie. Each is within a sphere whose radius is about 0.4 of its atom's shortest bond, so a change in that bond at the face changes the value by that alone.", "The cut breaks 20.4 Hf–Co (2.84 to 3.31 Å), 18.5 Co–P (2.11 to 2.52 Å), 16.7 Co–Co (2.52 to 2.65 Å) and 11.1 Hf–P (2.74 to 2.75 Å) bonds per nm², for the two new faces together.", "The slab's two sides differ, so its energy and stress are their means, and any pair of numbers is in the order of the terminations.", "The slab is bare and stoichiometric. A learned potential (PET-OMat) chose its cut and starting positions, from which r²SCAN relaxed it, with its middle held. A reconstruction may have been missed, and no other thickness was tried.", "The values leave out spin–orbit coupling.", "The remaining notes are on the crystal's structure and ground state.", "r²SCAN can give a metal moments that are too large, or that the real one lacks, and can choose the wrong order."], "values": {"mean_surface_energy_J_per_m2": 2.44, "work_function_eV": [4.59, 3.84], "mean_tensile_surface_stress_averaged_over_directions_N_per_m": 1.3, "outer_atoms_move_out_from_slab_middle_A": [{"P": -0.14, "Co": -0.06}, {"Co": -0.06}], "moment_within_spheres_of_topmost_atoms_μB": [{"Co": 1.23}, {"Co": 1.36}], "their_moment_within_spheres_in_the_crystal_μB": [{"Co": 0.43}, {"Co": 0.48}]}, "structure": {"cell": {"a": 8.827, "c": 3.527}, "sites": [["Hf", "1a", 0, 0, 0], ["Hf", "1d", "1/3", "2/3", 0.5], ["Co", "3j", 0.1039, 0.3968, 0], ["Co", "3j", 0.3915, 0.2137, 0], ["Co", "3k", 0.0508, 0.7712, 0.5], ["Co", "3k", 0.5338, 0.099, 0.5], ["P", "1e", "2/3", "1/3", 0], ["P", "3j", 0.0785, 0.6278, 0], ["P", "3k", 0.2576, 0.0421, 0.5]], "relaxed_in": "r²SCAN", "starting_structure": "a calculated one from the Materials Cloud three-dimensional crystals database, as copied in the data set Massive Atomic Diversity", "slab": {"atoms": 63, "thickness_A": 13.2, "surface_cell": {"a": 3.53, "b": 15.29, "gamma": 90.0}}}, "ground_state": {"method": "r²SCAN", "program": "dft", "energy_above_hull_meV_per_atom": 0, "magnetic_order": "ferromagnetic"}, "notes_on_the_results": {"notes": ["Another cut of this face gives 2.35 J/m², as the mean of its two sides."]}, "run_times": {"this_property": ["The learned potential PET-OMat, first guess at the structure, which DFT may not use (21 atoms): 11 s on 4 vCPUs (AMD EPYC).", "The learned potential PET-OMat, screening and relaxations of candidate slabs, 3 runs (at most 96 atoms): from 44 s (1 face) to 2.5 min (8 faces) on 16 vCPUs, summing to 4.0 min.", "r²SCAN relaxation in a fixed cell, 4 runs (spin-polarised, cell with vacuum): from 3.3 min (42 atoms, 55 k-points, 6 steps) to 11 min (63 atoms, 33 k-points, 9 steps) on 16 vCPUs (AMD EPYC), summing to 28 min.", "r²SCAN single point, 7 runs (spin-polarised): from 56 s (21 atoms, 931 k-points) to 8.8 min (63 atoms, 64 k-points, cell with vacuum) on 16 vCPUs (AMD EPYC), summing to 31 min.", "Together these used 17 vCPU-hours.", "These runs were for 4 cuts of its faces together."]}}